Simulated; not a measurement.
{"formula": "KCuZrS3", "space_group": "Cmcm", "property": "point defect", "of": {"defect": "Mg on Cu's site"}, "method": {"name": "HSE06 supercell at one k-point, with the atoms held where r²SCAN left them after a search in PBEsol, and corrected for its size", "program": "VASP 6.6.1, with our DFT code for the band gap and the permittivities, and pydefect 0.10.1 for the correction"}, "notes": ["Charges from +1 to −1 were calculated, in a supercell of 60 atoms whose images lie 9.8 Å apart. There, at one mean-value k-point, away from Γ, VASP relaxed ten defect structures with PBEsol, and then, with r²SCAN, the best at each charge that the defect held. A relaxation stops, often at its first step in the second functional, once it is predicted to gain under 4 meV more in the first or 8 meV in the second, and that gain is counted. One that runs out of steps may have up to 50 meV left. The size correction (after Kumagai and Oba) uses a static permittivity of 7 to 56 by axis.", "Only the nearest neighbours are listed, so longer bonds may be left out.", "A shallow level's depth isn't the hybrid's own, since the model takes its mass and permittivity from the study in r²SCAN.", "The remaining notes are on the crystal's structure and ground state.", "r²SCAN puts Cu's and Ag's filled d levels too high, so such a compound's gap is typically 0.6 to 1.1 eV too narrow, and can close."], "caution": "Some of these results are doubtful; see the notes after them.", "values": {"host_band_gap_eV": 1.49, "stable_charges": [1, 0], "transition_levels": [{"charges": "+1/0", "above_valence_band_eV": 1.47, "below_conduction_band_eV": 0.01, "kind": "shallow donor"}]}, "structure": {"cell": {"a": 3.753, "b": 14.108, "c": 9.807}, "sites": [["K", "4c", 0, 0.2557, 0.25], ["Cu", "4c", 0, 0.5342, 0.25], ["Zr", "4a", 0, 0, 0], ["S", "4c", 0, 0.9368, 0.25], ["S", "8f", 0, 0.379, 0.5544]], "relaxed_in": "r²SCAN", "starting_structure": "a calculated one from the Materials Project"}, "ground_state": {"method": "r²SCAN", "program": "our DFT code", "energy_above_hull_meV_per_atom": 0, "magnetic_order": "none"}, "notes_on_the_results": {"notes": ["VASP then ran HSE06 on two of the defect's structures and on the perfect cell, with the atoms held. Those are the states that were stable in r²SCAN or might become so, and the hybrid hasn't tested any other charge. The valence-band top is the perfect cell's highest level, moved by r²SCAN's step from its k-point to the true top, and the gap of 1.5 eV is HSE06's by our DFT code.", "As the Fermi level rises through the gap, the defect's charge goes from +1 to 0. (+1/0) is shallow: no deeper state of its electron was found, and a hydrogen-like model with a calculated band mass of 0.77 free-electron masses binds it by roughly 0.015 eV. No negative state was found to be stable in the gap.", "Counting from the valence-band top, the study from r²SCAN's energies, in the same gap, has (+1/0) shallow, about 0.015 eV from the conduction-band bottom by a hydrogen-like model.", "At a charge of +1, it has 4 S at 2.33 to 2.36 Å, where Cu had 4 S at 2.28 to 2.33 Å.", "In HSE06 some of the charge is in a band at a charge of 0, so that state is left out.", "At a charge of −1 the extra electrons spread widely from each of the search's usual starting structures that settled in PBEsol, whose conduction band lies too low. So four distorted starting structures were relaxed again at a k-point where that band lies 0.33 eV higher. None gave a settled structure with those electrons localised in the gap. A DX centre isn't ruled out.", "These further numbers aren't settled. A state at a charge of 0 isn't counted, since some of the charge is in a band. If it is counted, then by HSE06's own states, at +1 and 0, (+1/0) lies 0.04 eV below the conduction-band bottom. The energy of so spread an electron depends on the cell. At its one k-point, the perfect crystal's lowest empty level lies 0.12 eV above the conduction-band bottom, and the electron gains up to 0.10 eV by exchange with itself."], "on_the_method": {"known_error": "Twenty donors' levels were 0.13 eV from measured ones on average, but the eight deeper than 0.1 eV were 0.3 off and the worst 1.2."}}, "run_times": {"this_property": ["Our DFT code, r²SCAN single point (12 atoms, 48 k-points): 14 s on 4 vCPUs (Intel Xeon Platinum 8375C).", "Our DFT code, HSE06 single point with band energies (12 atoms, 81 k-points, bands at 2 k-points): 2.0 min on 16 vCPUs (Intel Xeon).", "Our DFT code, r²SCAN single point with band energies (12 atoms, 80 k-points, bands at 4 k-points): 18 s on 4 vCPUs (Intel Xeon).", "Our DFT code, r²SCAN DFPT Γ-point phonons, permittivity and Born charges with their ground state (12 atoms, 120 k-points, 675-point k-mesh for the density and further k-points of its own for the field's response): 2.8 min on 16 vCPUs (AMD EPYC).", "pydefect, finite-size charge corrections, 10 runs: 2 to 4 s each on 4 vCPUs, summing to 27 s.", "Its runs, timed or not, include those on the perfect crystal, and the semilocal search for the defect's structures."]}}